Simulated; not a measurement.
{"formula": "Rb2Cd2SbP", "space_group": "P-6m2", "property": "band gap", "method": {"name": "HSE06, without phonons or spin–orbit coupling, but for the values that name the coupling", "program": "dft", "known_error": "In our tests on 27 semiconductors to which it gave under 1 eV, HSE06 missed the measured gap by 0.2 eV on average."}, "notes": ["The change that spin–orbit coupling makes to the gap is from HSE06 made self-consistent with it.", "In our tests on 16 gaps under 4 eV, HSE06 with the coupling was 0.2 eV narrower than measured on average, and it can be 1 eV narrower in an ionic crystal."], "caution": "Some of these results are doubtful; see the notes after them.", "values": {"band_gap_eV": 0.09, "gap_type": "direct", "valence_top_at": "Γ", "conduction_bottom_at": "Γ", "least_direct_gap_eV": 0.09, "band_gap_with_spin_orbit_eV": 0.0}, "structure": {"cell": {"a": 4.645, "c": 10.622}, "sites": [["Rb", "2g", 0, 0, 0.2386], ["Cd", "1c", "1/3", "2/3", 0], ["Cd", "1f", "2/3", "1/3", 0.5], ["Sb", "1d", "1/3", "2/3", 0.5], ["P", "1e", "2/3", "1/3", 0]], "relaxed_in": "r²SCAN+rVV10", "starting_structure": "a calculated one from the Open Quantum Materials Database"}, "ground_state": {"method": "r²SCAN+rVV10", "program": "dft", "energy_above_hull_meV_per_atom": 60, "band_gap_eV": 0.0, "band_gap_with_spin_orbit_eV": 0.0, "magnetic_order": "none"}, "notes_on_the_results": {"notes": ["With the coupling, any gap is under 0.05 eV.", "The remaining notes are on the crystal's structure and ground state.", "The ground state's bands, in r²SCAN+rVV10, touch or overlap only slightly, and that functional can close a real gap."]}, "run_times": {"this_property": ["HSE06 single point with band energies, 3 runs (6 atoms, 108 k-points, bands at 3 k-points): 31 to 54 s each on 16 vCPUs, summing to 2.2 min.", "HSE06+SOC single point with band energies (6 atoms, 108 k-points, bands at 2 k-points): 5.5 min on 16 vCPUs (Intel Xeon).", "Together these used 2.1 vCPU-hours."]}}